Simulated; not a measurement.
{"formula": "Ni5Se8", "space_group": "F-43m", "property": "orbital make-up of the electronic states", "method": {"name": "r²SCAN, with Löwdin's projections of the states", "program": "our DFT code", "known_error": "In our tests on 61 crystals, our DFT code and VASP agreed within 0.05 eV on a centre and 1 point on a share nine times in ten, but another choice of orbitals often changes a share by 10 to 60% of itself, and typically moves a centre by 0.1 eV, or by 0.3 for an early metal's d and 0.7 for a metal's p."}, "notes": ["Our DFT code projects the states on free atoms' orbitals, made orthogonal by Löwdin's method, and our own script averages over energy, so counts and shares are approximate.", "A shell's centre is the mean energy of the middle 80% of its filled states, over all its element's atoms, and its marks are the means around their 10% and 90% points. Its count includes its share of the bonds, so a formally empty shell has one too.", "Energies are from the Fermi level, and states are counted down to −12 eV, or −17 for Se 4p. A shell may have gaps between its marks, so its centre is a mean and needn't be a level. Weight in a distant band can pull a mark far out, and the centre too.", "Densities of states are of both spins, and are converged to about 5%, except beside narrow peaks and in dips. Those at the Fermi level are averaged over about 0.1 eV, so beside a steep edge they take in its tail.", "The rest of the states lies in shells that aren't named, such as most elements' outer s, or in no orbital, as between the atoms. Most metals' empty p shells aren't projected on, so their neighbours' counts and shares take in part of that weight.", "These states are calculated without spin–orbit coupling, which would split Se 4p."], "structure": {"cell": {"a": 9.891}, "sites": [["Ni", "4a", 0, 0, 0], ["Ni", "16e", 0.3778, 0.3778, 0.3778], ["Se", "16e", 0.1339, 0.1339, 0.1339], ["Se", "16e", 0.6164, 0.6164, 0.6164]], "relaxed_in": "r²SCAN", "starting_structure": "a calculated one from the Alexandria database"}, "values": {"filled_shells": {"Ni 3d": {"electrons_per_atom": 8.6, "centre_eV": -2.71, "lower_mark_eV": -4.5, "upper_mark_eV": -1.3}, "Se 4p": {"electrons_per_atom": 4.4, "centre_eV": -3.9, "lower_mark_eV": -6.2, "upper_mark_eV": -1.2}}, "states_at_the_fermi_level_per_eV_per_atom": 0.53, "mean_states_per_eV_per_atom_in_ranges_from_the_fermi_level": {"−1.5 to 0 eV": 0.52, "−0.3 to 0 eV": 0.42, "0 to 0.3 eV": 0.73, "0 to 1.5 eV": 0.77}, "shares_at_the_fermi_level_percent": {"Se 4p": 56, "Ni 3d": 40, "the rest": 5}, "states_at_the_fermi_level_per_eV_per_atom_of_its_element": {"Ni 3d": 0.54, "Se 4p": 0.47}}, "ground_state": {"method": "r²SCAN", "program": "our DFT code", "energy_above_hull_meV_per_atom": 13, "magnetic_order": "none"}, "notes_on_the_results": {"notes": ["Within 1.5 eV of the Fermi level the density of states, per eV and atom and averaged over about 0.1 eV, is highest (0.98) at +0.90 eV. Within 1.5 eV of the Fermi level it is lowest (0.23) at −0.75 eV."]}, "run_times": {"this_property": ["Our DFT code, r²SCAN single point with density of states (13 atoms, 6×6×6 k-mesh, 12×12×12 k-mesh for the density of states): 22 s on 16 vCPUs (AMD EPYC)."]}}